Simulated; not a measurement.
{"layers_of": "CN", "formula": "CN", "series": "Only the coverage changes.", "face": "Al₃Sc(111)", "about": "Part of a network of reactions for the thermal atomic layer deposition of Al3Sc on itself. The slab was cut from the crystal at rev-vdW-DF2's lattice (a = 4.094 Å), and is 7.3 Å thick, with its lowest 50% of atoms held and Al and Sc outermost. In rev-vdW-DF2 it had the lowest surface energy of 9 endings of 5 low-index faces that aren't polar, each in its smallest cell, at chemical potentials midway between those of the film's equilibria with its two neighbouring solids. In rev-vdW-DF2's tests of this slab with Cl, CO and an adatom, a finer k-mesh than the energies' moved an energy of adsorption by up to 0.03 eV (2.3%), a wider cell (where the site was the same) by 0.04 eV (2.8%), and more held layers by 0.11 eV (7.6%), where the percentages are of those energies' mean size.", "method": "Plane-wave PAW DFT in our DFT code. rev-vdW-DF2 made the structures and vibrations, from starts that learned potentials proposed, and r²SCAN+rVV10, optB88-vdW and RPBE are single points on those structures. optB88-vdW is close kin to rev-vdW-DF2, so their agreement shows little. RPBE has no dispersion, so it binds large fragments too weakly, to the slab and to each other. A star marks what is adsorbed. Energies are electronic, with no zero-point energy unless they say so. PET-MAD ran with D3 dispersion. The slab is Al48Sc16, with its lowest 32 atoms held, in a cell of 1.16 nm² by 25 Å, with a dipole correction. Its k-mesh is 2×2 shifted for structures and 3×3 shifted for energies, which are extrapolated from a Gaussian smearing of 0.2 eV. Each energy had a search for lower electronic states. rev-vdW-DF2's also tested for a magnet, and the other methods have spin only where it found one. Each layer is the lowest that was found with every copy whole and touching the slab, and with no atom of the slab over about 1.8 Å from its site. It has to repeat with the cell, so an order that doesn't fit is missed. Copies may not come within bonding distance, of about 1.25 single bonds, except by metal, Si or B atoms, or as bare P. Nothing here tests a layer against breaking up, or against a compound of the film.", "known_errors": ["Against 9 binding energies of H, O and small molecules on Ru, Rh and Ir, derived from measurements, the mean absolute error was 0.33 eV (29% of the mean size) in rev-vdW-DF2, 0.49 (43%) in r²SCAN+rVV10, 0.33 (29%) in optB88-vdW and 0.29 (25%) in RPBE. In rev-vdW-DF2, all of them were too strong. RPBE's error is mostly that of NH₃ and two alkanes, which it binds too weakly or not at all. In rev-vdW-DF2, 7 differences between them of over 0.2 eV (0.61 on average) were 25% off, and 100% had the right sign. So rev-vdW-DF2 missed our pass mark (0.2 eV and 25%, with differences under 50% off and 85% right in sign). Trends between faces are barely tested. No measured case had a halogen, a precursor or a large ligand, or was on Mo or a compound.", "Against the 7 densest layers seen in vacuum on Ru and Rh, the mean absolute error was 0.10 of a layer (17% of the mean size) in rev-vdW-DF2, 0.14 (23%) in r²SCAN+rVV10, 0.10 (17%) in optB88-vdW and 0.08 (14%) in RPBE. Ours end where one more molecule binds by under 30 kT, partly at assumed temperatures, and Cl's and Br's were 56% and 31% too dense in rev-vdW-DF2, though slow sticking may limit the measured ones. Against 2 measured falls of binding with coverage on Ru, the mean absolute error was 0.18 eV (41% of the mean size) in rev-vdW-DF2, 0.15 (34%) in r²SCAN+rVV10, 0.18 (40%) in optB88-vdW and 0.07 (16%) in RPBE. So rev-vdW-DF2 met our pass mark (20% in the layers, and 0.2 eV and 50% in the falls). No measured case was of a large ligand, or on Mo or a compound.", "For 42 random fragments and faces, a search twice as long from another seed differed by 0.010 eV a copy on average over 216 counts (4% of their mean change with coverage), and 0.24 at worst, where no atom of the slab had moved by over 0.8 Å. Where one had, it was 0.037 eV a copy on average over 69 counts (11% of their mean change with coverage), and 0.23 at worst.", "In 54 random cases with no spin in the narrower cells, VASP's r²SCAN+rVV10 gave the changes in a copy's mean energy with coverage within 0.011 eV of this program's on average (2.4% of their mean size), and 0.05 eV at worst."], "search": "At each count the learned potential PET-MAD began 80 to 112 relaxations, of ordered and random arrangements and of changes to the lowest. Another learned potential also ranked the lowest, with short anneals. DFT relaxed up to 5 of each count, and a lower one may exist.", "reaction": "CH4(g) + NH3(g) → CN* + 3.5 H2(g)", "how_to_read": "A further copy's energy is the mean for those added since the row before. Structures have z from the clean slab's highest atom. Only the last listed copy vibrates, with everything else still, and it needn't be a typical one.", "clean_face_in_rev-vdW-DF2": {"sides_Å": [[11.58, 0.0], [-5.79, 10.03]], "repeats_of_its_smallest_cell": 4, "work_function_eV": 4.43, "highest_atoms_Å": "Sc 0.00 0.00 -0.20; Sc -2.90 5.02 -0.20; Sc 5.79 0.00 -0.20; Sc 2.89 5.02 -0.20; Al -2.90 10.00 -0.02; Al -0.01 4.99 -0.02; Al 2.89 10.00 -0.02; Al 5.78 4.99 -0.02; Al 1.43 2.52 0.00; Al -1.46 7.53 0.00; Al 7.22 2.52 0.00; Al 4.33 7.53 0.00; Al -1.43 2.53 -0.02; Al -4.32 7.54 -0.02; Al 4.36 2.53 -0.02; Al 1.47 7.54 -0.02"}, "layers": [{"copies": 1, "per_nm²": 0.9, "each_further_copy_eV": {"rev-vdW-DF2": 1.83, "r²SCAN+rVV10": 2.09, "optB88-vdW": 1.64, "RPBE": 2.73, "range": "1.09 eV, 53% of their mean size (0.45 eV without RPBE)", "signs": "agree"}, "in_rev-vdW-DF2": {"copies_by_their_bonds": {"C to 2 Al and 2 Sc; N to 2 Al and 2 Sc": 1}, "bonds_to_the_slab_Å": {"C–Al": "2.00 to 2.01", "C–Sc": "2.21 to 2.57", "N–Al": "1.95 to 2.00", "N–Sc": "2.17 to 2.58"}, "mean_bader_charge_e": -2.9, "work_function_eV": 4.34, "largest_move_of_a_slab_atom_Å": 0.82, "the_last_copy's_wavenumbers_cm-1": "221 353 405 494 621 1055", "structure_Å": "C 9.58 1.43 0.22; N 8.91 2.64 0.21"}}, {"copies": 4, "per_nm²": 3.4, "mean_of_all_copies_eV": {"rev-vdW-DF2": 2.11, "r²SCAN+rVV10": 2.39, "optB88-vdW": 1.92, "RPBE": 2.72}, "in_rev-vdW-DF2": {"copies_by_their_bonds": {"C to 1 Al and 1 Sc; N to 1 Sc": 2, "C to 2 Al and 2 Sc; N to 2 Al and 2 Sc": 1, "C to 1 Al and 1 Sc; N to 1 Al and 1 Sc": 1}, "bonds_to_the_slab_Å": {"C–Al": "1.98 to 2.05", "C–Sc": "2.24 to 2.55", "N–Al": "1.92 to 1.98", "N–Sc": "2.27 to 2.48"}, "to_the_nearest_other_copy_Å": "2.78 to 3.62", "work_function_eV": 4.96, "largest_move_of_a_slab_atom_Å": 0.64, "the_last_copy_is_bonded": "C to 1 Al and 1 Sc; N to 1 Sc", "the_last_copy's_wavenumbers_cm-1": "90 215 253 303 336 1996", "structure_Å": "C 2.14 1.32 0.12; N 2.82 2.53 0.09; C 4.15 0.36 1.78; N 4.84 1.35 1.72; C 6.91 5.34 1.62; N 7.96 5.40 2.15; C 5.05 8.44 1.53; N 5.68 9.28 2.07"}}, {"copies": 6, "per_nm²": 5.2, "mean_of_all_copies_eV": {"rev-vdW-DF2": 2.11, "r²SCAN+rVV10": 2.45, "optB88-vdW": 1.9, "RPBE": 2.88}, "in_rev-vdW-DF2": {"copies_by_their_bonds": {"C to 2 Al and 2 Sc; N to 2 Al and 2 Sc": 2, "C to 1 Al and 1 Sc; N to 1 Al and 1 Sc": 2, "C to 2 Al and 2 Sc; N to 1 Al and 2 Sc": 1, "C to 1 Al; N to 1 Sc": 1}, "bonds_to_the_slab_Å": {"C–Al": "1.96 to 2.08", "C–Sc": "2.14 to 2.61", "N–Al": "1.92 to 2.04", "N–Sc": "2.10 to 2.60"}, "to_the_nearest_other_copy_Å": "2.80 to 3.39", "copies_under_a_slab_atom": 2, "mean_bader_charge_e": -2.1, "work_function_eV": 4.43, "largest_move_of_a_slab_atom_Å": 1.6, "the_last_copy_is_bonded": "C to 2 Al and 2 Sc; N to 2 Al and 2 Sc", "the_last_copy's_wavenumbers_cm-1": "229 351 394 537 662 1023", "structure_Å": "C 6.93 5.31 -1.06; N 7.55 6.61 -1.04; C 6.88 5.50 1.73; N 7.60 6.46 1.80; C 1.84 1.59 0.10; N 2.77 2.57 -0.10; C 10.00 0.54 1.65; N 10.94 1.21 2.01; C 1.88 3.58 2.46; N 2.85 4.26 2.46; C -0.09 7.50 0.25; N -0.88 6.35 0.17"}}, {"copies": 8, "per_nm²": 6.9, "mean_of_all_copies_eV": {"rev-vdW-DF2": 2.1, "r²SCAN+rVV10": 2.4, "optB88-vdW": 1.9, "RPBE": 2.78}, "in_rev-vdW-DF2": {"copies_by_their_bonds": {"C to 1 Al and 1 Sc; N to 1 Sc": 2, "C to 1 Al and 1 Sc; N to 1 Al and 1 Sc": 2, "C to 3 Al and 2 Sc; N to 2 Al and 2 Sc": 1, "C to 2 Al and 1 Sc; N to 1 Al and 1 Sc": 1, "C to 2 Al and 2 Sc; N to 2 Al and 2 Sc": 1, "C to 3 Al and 1 Sc; N to 2 Al and 1 Sc": 1}, "bonds_to_the_slab_Å": {"C–Al": "1.96 to 2.51", "C–Sc": "2.20 to 2.76", "N–Al": "1.93 to 2.32", "N–Sc": "2.00 to 2.57"}, "to_the_nearest_other_copy_Å": "2.82 to 3.26", "copies_under_a_slab_atom": 2, "work_function_eV": 4.89, "largest_move_of_a_slab_atom_Å": 1.42, "the_last_copy_is_bonded": "C to 3 Al and 1 Sc; N to 2 Al and 1 Sc", "the_last_copy's_wavenumbers_cm-1": "229 375 437 489 617 922", "structure_Å": "C 6.94 5.06 -0.75; N 7.74 6.29 -0.73; C 7.85 3.24 1.73; N 8.38 3.78 2.64; C 6.32 5.95 1.91; N 7.24 6.69 2.10; C 1.85 1.52 -0.02; N 2.56 2.67 -0.10; C 3.98 0.53 1.57; N 4.70 1.50 1.54; C 10.01 0.70 1.52; N 10.98 1.27 1.96; C 1.65 3.76 2.34; N 2.42 4.64 2.44; C 0.49 6.26 0.38; N -0.84 6.02 0.92"}}, {"copies": 9, "per_nm²": 7.7, "mean_of_all_copies_eV": {"rev-vdW-DF2": 2.16, "r²SCAN+rVV10": 2.47, "optB88-vdW": 1.95, "RPBE": 2.83}, "in_rev-vdW-DF2": {"copies_by_their_bonds": {"C to 1 Al and 1 Sc; N to 1 Sc": 2, "C to 1 Al and 1 Sc; N to 1 Al and 1 Sc": 2, "C to 1 Al and 1 Sc; N to 1 Al": 1, "C to 3 Al and 2 Sc; N to 2 Al and 2 Sc": 1, "C to 2 Al and 1 Sc; N to 1 Al and 1 Sc": 1, "C to 2 Al and 2 Sc; N to 2 Al and 2 Sc": 1, "C to 3 Al and 2 Sc; N to 2 Al and 1 Sc": 1}, "bonds_to_the_slab_Å": {"C–Al": "1.96 to 2.49", "C–Sc": "2.18 to 2.78", "N–Al": "1.93 to 2.32", "N–Sc": "1.99 to 2.52"}, "to_the_nearest_other_copy_Å": "2.79 to 3.24", "copies_under_a_slab_atom": 2, "work_function_eV": 5.1, "largest_move_of_a_slab_atom_Å": 1.38, "the_last_copy_is_bonded": "C to 3 Al and 2 Sc; N to 2 Al and 1 Sc", "the_last_copy's_wavenumbers_cm-1": "266 433 446 503 637 810", "structure_Å": "C 0.74 9.23 1.97; N 1.27 8.37 2.62; C 6.94 5.07 -0.76; N 7.74 6.30 -0.72; C 7.81 3.24 1.73; N 8.34 3.79 2.63; C 6.30 5.98 1.90; N 7.24 6.69 2.10; C 1.83 1.54 -0.05; N 2.54 2.69 -0.15; C 3.87 0.67 1.65; N 4.55 1.66 1.65; C 9.93 0.70 1.38; N 10.86 1.35 1.79; C 1.58 3.85 2.26; N 2.35 4.74 2.36; C 0.45 6.43 0.16; N -0.87 6.08 0.86"}}, {"copies": 10, "per_nm²": 8.6, "mean_of_all_copies_eV": {"rev-vdW-DF2": 2.24, "r²SCAN+rVV10": 2.54, "optB88-vdW": 2.04, "RPBE": 2.92}, "in_rev-vdW-DF2": {"copies_by_their_bonds": {"C to 1 Al and 1 Sc; N to 1 Al": 2, "C to 1 Al and 1 Sc; N to 1 Sc": 2, "C to 2 Al and 1 Sc; N to 2 Al and 1 Sc": 1, "C to 2 Al and 2 Sc; N to 2 Al and 2 Sc": 1, "C to 1 Al and 1 Sc; N to 1 Al and 1 Sc": 1, "C to 2 Al and 1 Sc; N to 1 Al and 1 Sc": 1, "C to 3 Al and 2 Sc; N to 2 Al and 1 Sc": 1, "C to 3 Al and 2 Sc; N to 2 Al and 2 Sc": 1}, "bonds_to_the_slab_Å": {"C–Al": "1.95 to 2.47", "C–Sc": "2.17 to 2.73", "N–Al": "1.91 to 2.28", "N–Sc": "1.98 to 2.52"}, "to_the_nearest_other_copy_Å": "2.79 to 3.25", "copies_under_a_slab_atom": 2, "work_function_eV": 5.32, "largest_move_of_a_slab_atom_Å": 1.35, "the_last_copy_is_bonded": "C to 1 Al and 1 Sc; N to 1 Al", "the_last_copy's_wavenumbers_cm-1": "91 236 253 323 379 1913", "structure_Å": "C 9.73 0.97 1.06; N 10.63 1.71 1.46; C 1.85 1.54 -0.02; N 2.57 2.68 -0.14; C 3.91 0.69 1.67; N 4.57 1.69 1.70; C 6.42 5.94 1.85; N 7.40 6.62 2.05; C 0.44 6.43 0.11; N -0.85 6.05 0.81; C 1.94 4.29 2.07; N 1.40 3.44 2.70; C 6.98 5.03 -0.79; N 7.83 6.22 -0.76; C 7.79 3.18 1.69; N 8.32 3.71 2.60; C 5.14 8.52 1.61; N 5.97 9.21 2.12; C 0.70 9.21 1.98; N 1.21 8.34 2.62"}}, {"copies": 12, "per_nm²": 10.3, "mean_of_all_copies_eV": {"rev-vdW-DF2": 2.32, "r²SCAN+rVV10": 2.63, "optB88-vdW": 2.1, "RPBE": 2.98}, "in_rev-vdW-DF2": {"copies_by_their_bonds": {"C to 1 Al and 1 Sc; N to 1 Sc": 2, "C to 4 Al and 1 Sc; N to 3 Al": 1, "C to 3 Al and 2 Sc; N to 2 Al and 1 Sc": 1, "C to 1 Al and 1 Sc; N to 2 Al and 1 Sc": 1, "C to 2 Al and 2 Sc; N to 2 Al and 2 Sc": 1, "N to 1 Al": 1, "C to 3 Al and 2 Sc; N to 2 Al and 2 Sc": 1, "C to 1 Al and 1 Sc; N to 1 Al and 1 Sc": 1, "C to 2 Al and 1 Sc; N to 1 Al and 1 Sc": 1, "C to 1 Al; N to 1 Sc": 1, "C to 1 Al": 1}, "bonds_to_the_slab_Å": {"C–Al": "1.94 to 2.40", "C–Sc": "2.26 to 2.73", "N–Al": "1.82 to 2.23", "N–Sc": "1.99 to 2.69"}, "to_the_nearest_other_copy_Å": "2.71 to 3.23", "copies_under_a_slab_atom": 3, "work_function_eV": 6.33, "largest_move_of_a_slab_atom_Å": 1.36, "the_last_copy_is_bonded": "C to 1 Al", "the_last_copy's_wavenumbers_cm-1": "54 86 250 270 386 2180", "structure_Å": "C -1.72 7.98 -1.14; N -2.09 8.28 0.36; C 8.12 1.63 0.01; N 8.39 2.87 0.68; C -0.89 6.08 2.16; N -1.44 5.19 2.70; C 10.18 0.68 1.49; N 10.96 1.63 1.50; C 2.26 1.37 0.43; N 2.84 2.70 0.32; C 1.46 3.82 3.98; N 1.33 3.28 2.94; C 6.42 5.67 2.00; N 7.37 5.84 2.67; C 6.85 4.99 -0.86; N 7.89 5.98 -0.77; C 6.14 8.62 2.03; N 7.22 9.13 2.07; C 3.38 6.82 1.47; N 2.26 6.35 1.47; C -1.04 9.97 2.34; N 0.13 9.95 2.21; C 4.63 2.77 3.05; N 4.84 2.72 4.20"}}], "denser_layers": "With 16 copies DFT's relaxations left no such layer: one of the slab's atoms left its site (4 starts). So the last row is where the search ended, and a real layer may saturate before or after it.", "unevenness": "In rev-vdW-DF2 these counts lie above patches of a thinner and a denser layer: 4 (0.19 eV a cell). Either the copies gather into islands, or the denser layer rebuilds the face, or the cell or the search missed a lower arrangement.", "lower_structures": ["In rev-vdW-DF2, with 12 in the cell, a start in which two copies came within bonding distance ended 2.58 eV a cell lower, so that layer is at best metastable."], "doubts": ["Some of these results are doubtful; see the notes after them."], "notes_on_the_results": {"doubts": ["With 1, 6, 8, 9, 10, 12 in the cell, atoms of the slab move by up to 1.6 Å, which the listed structures don't show. So those energies include a lifting of atoms or a rebuilding of the face, which wasn't searched for itself. They can lie several eV a cell above the lowest, so no further copy's energy is listed between such a row and the next."]}, "run_times": ["a search for a fragment's layers with the learned potential PET-MAD (104 atoms): 3,980 s on 16 vCPUs (AMD EPYC).", "anneals by molecular dynamics, and relaxations with a learned potential, and not DFT, 8 runs (66 to 96 atoms): 85 to 128 s each on one shared H100.", "relaxations with a learned potential, and not DFT, 8 runs (66 to 96 atoms): 1 to 3 s each on one shared H100.", "rev-vdW-DF2 relaxation of a slab in our DFT code, 35 runs (64 to 96 atoms): 17 to 539 s each on 16 vCPUs (AMD EPYC).", "rev-vdW-DF2 single point on a slab in our DFT code, with a search for lower electronic states, 9 runs (64 to 88 atoms): 14 to 196 s each on 16 vCPUs (AMD EPYC).", "r²SCAN+rVV10 single point on a slab in our DFT code, with a search for lower electronic states, 8 runs (64 to 88 atoms): 59 to 126 s each on 16 vCPUs (AMD EPYC, Intel Xeon).", "optB88-vdW single point on a slab in our DFT code, with a search for lower electronic states, 8 runs (64 to 88 atoms): 23 to 45 s each on 16 vCPUs (AMD EPYC).", "RPBE single point on a slab in our DFT code, with a search for lower electronic states, 8 runs (64 to 88 atoms): 12 to 34 s each on 16 vCPUs (AMD EPYC).", "rev-vdW-DF2 force constants of an adsorbate by finite differences in our DFT code, 7 runs (66 to 88 atoms): 107 to 182 s each on 16 vCPUs (AMD EPYC, Intel Xeon)."]}